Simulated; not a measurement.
{"formula": "LaPdPt2Si2", "space_group": "P-3m1", "property": "plasma frequency and Fermi velocity", "method": {"name": "r²SCAN", "program": "The DFT code and BoltzTraP2 26.3.1", "known_error": "In our tests on 28 metals, its plasma frequencies missed the measured ones by 13% in the median and were mostly too high, most of all in the magnets Fe and FeSn, at 1.7 and 2.6 times the measured."}, "notes": ["BoltzTraP2 interpolated the bands from 231 irreducible k-points. The sums over the Fermi surface are at 300 K, without spin–orbit coupling. The plasma frequency is Drude's, unscreened. All electrons are taken to have one mean free path λ, which isn't calculated. Correlations that make electrons heavier are left out."], "structure": {"cell": {"a": 4.211, "c": 7.069}, "sites": [["La", "1a", 0, 0, 0], ["Pd", "1b", 0, 0, 0.5], ["Pt", "2d", "1/3", "2/3", 0.3007], ["Si", "2d", "1/3", "2/3", 0.6718]], "relaxed_in": "r²SCAN", "starting_structure": "a calculated one from the Alexandria database"}, "values": {"plasma_frequency_eV": 4.81, "rms_fermi_velocity_1e5_m_per_s": 6.32, "resistivity_times_mean_free_path_1e-16_ohm_m2": 16.4, "lowest_plasma_frequency_eV": 1.64, "highest_plasma_frequency_eV": 5.78, "resistivity_times_mean_free_path_along_best_axis_1e-16_ohm_m2": 11.7, "resistivity_times_mean_free_path_along_worst_axis_1e-16_ohm_m2": 91.2}, "ground_state": {"method": "r²SCAN", "program": "dft", "energy_above_hull_meV_per_atom": 64, "magnetic_order": "none"}, "notes_on_the_results": {"notes": ["The plasma frequency is 5.78 eV in the ab plane and 1.64 along c, with a root mean square of 4.81. On their own k-mesh, these sums have 0.40 states per eV and atom at the Fermi level.", "The resistivity times λ is 11.7 × 10⁻¹⁶ Ω m² in the ab plane and 91.2 along c, with a harmonic mean of 16.4.", "The remaining notes are on the crystal's structure and ground state.", "Spin–orbit coupling takes the ground state's density of states at the Fermi level from 0.38 to 0.29 per eV per atom."]}, "run_times": {"this_property": ["r²SCAN single point with band energies, 2 runs (6 atoms, 450 k-points): 21 s (bands at 94 k-points) and 28 s (bands at 231 k-points) on 4 vCPUs (Intel Xeon).", "r²SCAN single point with band energies (6 atoms, 450 k-points, bands at 320 k-points): 16 s on 16 vCPUs (Intel Xeon).", "BoltzTraP2, band interpolation and Boltzmann transport, 2 runs (6 atoms, 5 bands): 8 s (231 irreducible k-points) and 9 s (94 irreducible k-points) on 4 vCPUs (AMD EPYC).", "Together these used 8.7 vCPU-minutes."]}}